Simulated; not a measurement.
{"formula": "Ca2PdCu", "space_group": "Fm-3m", "property": "relaxed structure and formation energy", "method": {"name": "r²SCAN", "program": "dft", "known_error": "On alloys and other crystals with few anions or none in our tests, it missed measured formation enthalpies by 0.05 eV per atom and volumes by 1.5% on average. Its competing phases and elements may have used any of our builds. Put on one zero, their energies agreed within 0.13 meV per atom in nine of ten, but about one magnetic run in fifty ended in another state."}, "notes": ["A learned potential took the relaxation's first steps, and DFT finished it. No distortion of lower symmetry was looked for, except any that an order of spins or orbitals brings, so the crystal may be unstable against one.", "The hull is built from a list of measured and predicted phases of these elements, in the same method. Most of those were relaxed by a learned potential and then loosely by DFT, which in a few left the potential's cell as it was.", "In our tests the cohesive energies of 22 transition metals missed by 0.4 eV per atom on average, and a compound carries its elements' errors in proportion.", "The states at the Fermi level are averaged over about 0.1 eV.", "The formation energy is relative to fcc Ca, fcc Pd (ferromagnetic in r²SCAN, unlike the real metal; the moments lower that metal by about 10 meV per Pd atom) and fcc Cu."], "structure": {"cell": {"a": 7.042}, "sites": [["Ca", "8c", 0.25, 0.25, 0.25], ["Pd", "4a", 0, 0, 0], ["Cu", "4b", 0.5, 0.5, 0.5]], "relaxed_in": "r²SCAN", "before_relaxation": {"source": "a calculated one from the Alexandria database", "space_group": "Fm-3m", "cell": {"a": 7.116}, "sites": [["Ca", "8c", 0.25, 0.25, 0.25], ["Pd", "4a", 0, 0, 0], ["Cu", "4b", 0.5, 0.5, 0.5]]}}, "values": {"formation_energy_eV_per_atom": -0.341, "energy_above_hull_meV_per_atom": 93, "cohesive_energy_eV_per_atom": 3.38, "band_gap_eV": 0.0, "states_at_fermi_level_per_eV_per_atom": 0.52, "unenhanced_sommerfeld_coefficient_mJ_per_K2_per_mol_of_atoms": 1.21, "density_g_per_cm3": 4.76, "volume_Å3_per_atom": 21.82, "magnetic_order": "none", "dimensions_of_bonding": 3, "is_polar": false, "nearest_neighbours_Å": {"Ca–Cu": 3.05, "Ca–Pd": 3.05}, "neighbours": {"Ca": "4 Pd at 3.05 Å, 4 Cu at 3.05 Å and 6 Ca at 3.52 Å", "Pd": "8 Ca at 3.05 Å and 6 Cu at 3.52 Å", "Cu": "8 Ca at 3.05 Å and 6 Pd at 3.52 Å"}, "lowest_mixture_of_other_formulas": [{"formula": "Ca3Pd2", "space_group": "R-3", "share_of_atoms": 0.4, "formation_energy_eV_per_atom": -0.621, "structure_is_from": "the Materials Project"}, {"formula": "CaCu5", "space_group": "P6/mmm", "share_of_atoms": 0.3, "formation_energy_eV_per_atom": -0.115, "structure_is_from": "the Materials Project"}, {"formula": "Ca7Pd3", "space_group": "Pnma", "share_of_atoms": 0.3, "formation_energy_eV_per_atom": -0.503, "structure_is_by_analogy": true}], "energy_above_that_mixture_meV_per_atom": 93}, "notes_on_the_results": {"notes": ["Another structure of this formula, one from OQMD in space group P2_1/m, lies 85 meV per atom below the crystal. That structure has a formation energy of −0.425 eV per atom and 23.4 Å³ per atom, and is listed with 8 atoms in its primitive cell. On its own mesh of k-points, that structure's gap is zero in r²SCAN.", "The relaxed crystal is itself among the listed phases, one built by analogy.", "No lower state came from starting with parallel spins."]}, "run_times": {"relaxation_and_ground_state": ["The learned potential PET-MAD, first guess at the structure, which DFT may not use (4 atoms): 13 s on 4 vCPUs (AMD EPYC).", "r²SCAN single point, 4 runs (4 atoms): from 5 s (7×7×7 k-mesh, light settings) to 7 s (7×7×7 k-mesh, spin-polarised, light settings) on 4 vCPUs (Intel Xeon), summing to 24 s.", "r²SCAN relaxation, 2 runs (4 atoms): 6 s (432 k-points, 4 steps) and 15 s (14×14×14 k-mesh, 2 steps) on 4 vCPUs (Intel Xeon).", "r²SCAN single point with band energies (4 atoms, 8×8×8 k-mesh, bands at 96 k-points): 10 s on 4 vCPUs (Intel Xeon).", "Together these used 4.5 vCPU-minutes."]}}